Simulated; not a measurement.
{"formula": "HfFe", "space_group": "Pm-3m", "property": "magnetic moments under pressure", "method": {"name": "r²SCAN, from cells of slightly less and more volume with the shape and atoms relaxed, at 0 K", "program": "dft", "known_error": "In our tests of r²SCAN on three strongly magnetic metals, the net moment's fall with pressure was within 12% of the measured one in two of them, but three times too small in YFe₂, and in 29 crystals whose d ln m/d ln V was 1 or more, another meta-GGA found no magnetic order in half, and typically differed by a factor of two in the rest."}, "notes": ["The values leave out spin–orbit coupling.", "The remaining notes are on the crystal's structure and ground state.", "r²SCAN puts the magnetic metals Cr, Fe and Co too low in energy beside many of their compounds, so one that has been made can seem unstable, most of all where that element is among its competing phases."], "caution": "The crystal's structure or ground state is in some doubt; see the notes after the results.", "structure": {"cell": {"a": 3.133}, "sites": [["Hf", "1a", 0, 0, 0], ["Fe", "1b", 0.5, 0.5, 0.5]], "relaxed_in": "r²SCAN", "starting_structure": "a calculated one, made by putting other elements into a structure from the Materials Project or the Crystallography Open Database and relaxing it with the learned potential PET-OMat"}, "values": {"log_moment_slope_with_log_volume": 5.72, "hydrostatic_bulk_modulus_GPa": 156}, "ground_state": {"method": "r²SCAN", "program": "dft", "energy_above_hull_meV_per_atom": 61, "magnetic_order": "antiferromagnetic"}, "notes_on_the_results": {"notes": ["With 2% less and more volume (steps of 0.02 in ln V), and the shape and atoms relaxed, in the same magnetic order, the pressure changes by +3.27 and −2.98 GPa, which is a bulk modulus of 156 GPa.", "The integral of the spin density's size, which is 0.59 μB per atom, changes by −11.62% when squeezed and by +11.26% when stretched, so d ln m/d ln V is 5.72.", "The remaining notes are on the crystal's structure and ground state.", "Learned potentials relaxed some other structures of this formula and put them higher, and DFT didn't calculate them, so one may still be lower.", "DFT often gives a metal weak moments that the real one lacks, so this one's may not be real.", "In its magnetic order, a distortion strains the crystal by up to 0.6%, which is averaged out in the structure that is given."]}, "run_times": {"this_property": ["r²SCAN relaxation in a fixed cell, 5 runs (4 atoms, 3,388 k-points, spin-polarised, 1 step): 20 to 28 s each on 16 vCPUs (Intel Xeon), summing to 2.0 min."]}}